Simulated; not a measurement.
{"material": "amorphous In₄₀Ga₂₆Sn₂₃Zn₁₁ oxide", "nominal_atomic_percent": {"Ga": 10.16, "In": 15.62, "O": 60.94, "Sn": 8.98, "Zn": 4.3}, "how_its_cells_were_made": "The learned potential PET-MAD-S 1.6 cooled 6 melts of about 101 atoms (starting temperature 3500 to 4200 K) at 76 to 230 K/ps, with its pressure corrected to DFT's, to 45% of their starting temperature, and then to 300 K in a few ps. VASP, in r²SCAN+rVV10 without spin, then relaxed each glass's atoms and volume at 0 K. Springs kept the hot anions from pairing. So fast a quench leaves more disorder than a real glass has, and the composition may really crystallise or unmix.", "cell": "Number 2 of 5. One cell's values scatter about the glass's.", "atoms_in_the_cell": {"Ga": 10, "In": 16, "O": 62, "Sn": 9, "Zn": 5}, "structure": {"method": "A learned potential's quench, last relaxed in r²SCAN+rVV10 by our DFT code.", "cubic_cell_side_angstrom": 10.9, "positions_angstrom": {"Ga": [[2.32, 1.28, 6.72], [1.81, 8.14, 2.61], [2.19, 3.28, 10.18], [2.78, 0.14, 0.76], [8.01, 1.0, 5.39], [0.13, 9.72, 5.25], [9.75, 7.31, 3.2], [5.53, 9.77, 5.64], [8.14, 8.24, 9.31], [9.47, 5.97, 10.14]], "In": [[4.18, 4.32, 7.68], [9.92, 0.29, 7.85], [9.65, 0.53, 2.87], [1.82, 9.47, 8.31], [2.59, 10.81, 3.7], [4.91, 8.58, 0.1], [5.96, 5.53, 10.56], [0.88, 4.84, 1.98], [7.64, 0.19, 10.29], [0.02, 9.26, 0.11], [0.22, 6.42, 6.11], [7.67, 3.12, 9.16], [5.68, 7.05, 7.44], [1.59, 6.34, 9.53], [10.75, 1.84, 0.16], [4.39, 0.93, 9.19]], "O": [[2.69, 1.58, 4.93], [5.85, 5.51, 3.31], [0.42, 10.62, 3.68], [6.62, 5.55, 6.01], [0.71, 2.65, 9.23], [1.9, 8.71, 4.46], [6.98, 2.61, 5.8], [2.24, 6.48, 1.89], [9.47, 2.42, 1.92], [0.72, 3.43, 3.7], [1.51, 7.92, 6.94], [9.26, 10.32, 5.9], [8.44, 9.99, 8.67], [1.87, 8.27, 10.07], [4.28, 3.96, 5.5], [8.05, 7.59, 2.65], [10.06, 7.93, 5.02], [4.5, 4.49, 0.81], [8.96, 1.75, 10.09], [4.64, 10.62, 4.33], [6.92, 9.13, 10.55], [2.83, 9.48, 1.96], [0.96, 0.24, 0.92], [0.03, 8.16, 2.05], [5.96, 9.39, 2.19], [3.19, 10.88, 7.75], [3.29, 1.88, 10.64], [1.35, 3.16, 0.91], [9.07, 4.69, 8.72], [0.87, 10.79, 6.62], [9.94, 7.79, 9.74], [7.38, 3.99, 0.24], [6.09, 4.51, 8.62], [0.53, 5.51, 7.95], [9.55, 1.8, 4.69], [10.21, 5.55, 3.21], [0.32, 10.52, 9.32], [1.9, 5.74, 5.04], [3.94, 10.24, 10.44], [6.38, 1.42, 8.97], [6.69, 8.44, 5.02], [5.08, 7.16, 9.46], [7.92, 4.0, 3.51], [2.91, 4.72, 9.37], [9.19, 10.31, 1.04], [3.8, 6.22, 7.08], [5.77, 2.62, 3.03], [9.78, 4.71, 6.01], [5.3, 7.02, 1.38], [7.6, 0.39, 3.62], [4.45, 8.64, 6.57], [9.28, 2.23, 7.47], [3.09, 4.06, 2.98], [4.02, 2.27, 7.57], [7.78, 7.47, 7.59], [6.66, 1.14, 1.07], [4.11, 7.3, 3.86], [7.78, 6.61, 10.37], [3.79, 0.97, 2.15], [1.47, 3.05, 6.64], [0.14, 5.47, 0.01], [6.64, 0.08, 6.4]], "Sn": [[3.06, 7.4, 5.63], [4.05, 5.71, 2.37], [2.38, 3.64, 4.82], [6.11, 7.59, 3.3], [9.74, 3.72, 4.21], [10.7, 3.63, 7.72], [7.47, 2.88, 1.83], [6.15, 4.07, 4.68], [5.74, 0.44, 2.78]], "Zn": [[5.77, 1.71, 6.95], [3.99, 2.83, 1.65], [7.81, 9.04, 1.42], [8.3, 8.67, 6.11], [8.1, 5.4, 7.15]]}}, "density": {"method": "The volume that VASP's r²SCAN+rVV10 gave after the learned potential's quench.", "known_error": "It was 4% from the measured density (root mean square) in 45 oxide glasses and dense films.", "g_per_cm3": 6.31}, "thermal_conductivity": {"method": "Calculated by the harmonic theory of Allen and Feldman, in r²SCAN+rVV10 without spin, by our plane-wave PAW DFT code. That relaxed the cell's atoms again at its volume, to 0.003 eV/Å, and found its force constants by perturbation theory, at 500 eV and Γ. They were interpolated to 4×4×4 wavevectors, with the long-ranged forces of the Born charges. A mode's diffusivity sums its couplings to the others by the heat flux, and we gave that sum's delta function a Gaussian's standard deviation of 1 meV, which is four spacings of the lower half of the modes. The modes have Bose–Einstein statistics, and the structure is frozen at every temperature. Anharmonicity, the long free paths of sound waves, any electrons' heat and a film's interfaces are left out.", "known_error": "It usually reads low, and it failed its check on films. For about 55 bulk oxide glasses at room temperature, it gave a median 0.8 of the measured value, and 0.65 to 1.1 for eight in ten. About a quarter of those were measured as diffusivities, which we multiplied by our own heat capacities. For 19 oxide and nitride films the median was 0.8 too, but that range was 0.5 to 1.6, and it predicted the changes between one laboratory's films no better than assuming none. In–Zn and In–Ga–Zn oxides read 0.45 to 0.75, and no oxide of Hf or Zr could be checked. Other temperatures are nearly unchecked, and the cold values can be much lower still, as Si₃N₄'s was at 100 K.", "at_300_k_w_per_m_k": 0.798, "along_x_y_and_z_at_300_k_w_per_m_k": [0.775, 0.862, 0.757], "by_temperature_w_per_m_k": {"100 K": 0.45, "150 K": 0.591, "200 K": 0.686, "250 K": 0.752, "300 K": 0.798, "400 K": 0.854, "500 K": 0.885, "600 K": 0.903}}, "dielectric_response": {"method": "Perturbation theory in r²SCAN+rVV10 by our DFT code, on a shifted 2×2×2 mesh, with the ions' part from the harmonic modes at Γ. One soft mode can dominate that part in a cell.", "known_error": "These weren't themselves checked against measurements. In 356 oxide cells both constants were a median 2% above those of a method in VASP, whose static constant erred by about 25% against measured oxides. That one was 1.6 to 1.8 times too high for five of nine films with much La or Zr, and only 0.4 to 0.6 of the four highest measured constants, those of Nb₂O₅, SrTa₂O₆, LaLuO₃ and a bismuth borate.", "electronic_dielectric_constant": 4.19, "static_dielectric_constant": 15.0, "mean_born_charges_e": {"Ga": 2.94, "In": 3.27, "O": -2.08, "Sn": 4.06, "Zn": 2.13}}, "notes_on_the_results": {"remarks": ["1 of the 6 melts showed Bragg peaks at first, and ended amorphous only when cooled again, faster.", "One melt gave no relaxation. The relaxation stalled."]}, "run_times": ["r²SCAN+rVV10 relaxation, perturbation theory with a field and Allen–Feldman sums in our DFT code (102 atoms): 569 s on 16 vCPUs (AMD EPYC)."]}